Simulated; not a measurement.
{"formula": "La3Co4Ge4", "space_group": "C2/m", "property": "orbital make-up of the electronic states", "method": {"name": "r²SCAN, with Löwdin's projections of the states", "program": "our DFT code", "known_error": "In our tests on 61 crystals, our DFT code and VASP agreed within 0.05 eV on a centre and 1 point on a share nine times in ten, but another choice of orbitals often changes a share by 10 to 60% of itself, and typically moves a centre by 0.1 eV, or by 0.3 for an early metal's d and 0.7 for a metal's p."}, "notes": ["Our DFT code projects the states on free atoms' orbitals, made orthogonal by Löwdin's method, and our own script averages over energy, so counts and shares are approximate.", "A shell's centre is the mean energy of the middle 80% of its filled states, over all its element's atoms, and its marks are the means around their 10% and 90% points. Its count includes its share of the bonds, so a formally empty shell has one too.", "Energies are from the Fermi level, and states are counted down to −12 eV, or −17 for La 5d, Ge 4s and Ge 4p. A shell may have gaps between its marks, so its centre is a mean and needn't be a level. Weight in a distant band can pull a mark far out, and the centre too.", "Densities of states are of both spins, and are converged to about 5%, except beside narrow peaks and in dips. Those at the Fermi level are averaged over about 0.1 eV, so beside a steep edge they take in its tail.", "The rest of the states lies in shells that aren't named, such as most elements' outer s, or in no orbital, as between the atoms. Most metals' empty p shells aren't projected on, so their neighbours' counts and shares take in part of that weight.", "The d shell of La is wide enough to take in part of the neighbours' states, so its weight in the filled states and at the Fermi level can be too high.", "The f shell of La is empty in the free atom, so its count is mixed in from other states, and its weight in the filled states and at the Fermi level depends much on the projection.", "The remaining notes are on the crystal's structure and ground state.", "r²SCAN puts the magnetic metals Cr, Fe and Co too low in energy beside many of their compounds, so one that has been made can seem unstable, most of all where that element is among its competing phases.", "r²SCAN can give a metal moments that are too large, or that the real one lacks, and can choose the wrong order."], "caution": "The crystal's structure or ground state is in some doubt; see the notes after the results.", "values": {"filled_shells": {"La 5d": {"electrons_per_atom": 2.2, "centre_eV": -2.35, "lower_mark_eV": -7.5, "upper_mark_eV": -0.3}, "La 4f": {"electrons_per_atom": 0.2, "centre_eV": -1.53, "lower_mark_eV": -4.5, "upper_mark_eV": -0.2}, "Co 3d": {"electrons_per_atom": 7.8, "centre_eV": -2.08, "lower_mark_eV": -3.5, "upper_mark_eV": -0.7}, "Ge 4s": {"electrons_per_atom": 1.4, "centre_eV": -8.76, "lower_mark_eV": -9.8, "upper_mark_eV": -5.4}, "Ge 4p": {"electrons_per_atom": 3.1, "centre_eV": -2.71, "lower_mark_eV": -5.5, "upper_mark_eV": -0.7}}, "states_at_the_fermi_level_per_eV_per_atom": 0.43, "mean_states_per_eV_per_atom_in_ranges_from_the_fermi_level": {"−1.5 to 0 eV": 1.05, "−0.3 to 0 eV": 0.77, "0 to 0.3 eV": 0.45, "0 to 1.5 eV": 0.64}, "shares_at_the_fermi_level_percent": {"Co 3d": 44, "La 5d": 27, "Ge 4p": 17, "La 4f": 4, "Ge 4s": 1, "the rest": 7}, "states_at_the_fermi_level_per_eV_per_atom_of_its_element": {"La 5d": 0.43, "La 4f": 0.056, "Co 3d": 0.52, "Ge 4s": 0.012, "Ge 4p": 0.21}}, "structure": {"cell": {"a": 24.203, "b": 4.293, "c": 4.265, "beta": 99.23}, "sites": [["La", "2a", 0, 0, 0], ["La", "4i", 0.1541, 0, 0.6698], ["Co", "4i", 0.2486, 0, 0.269], ["Co", "4i", 0.4011, 0, 0.9273], ["Ge", "4i", 0.2987, 0, 0.8066], ["Ge", "4i", 0.4461, 0, 0.4605]], "relaxed_in": "r²SCAN", "starting_structure": "a calculated one from the Open Quantum Materials Database"}, "ground_state": {"method": "r²SCAN", "program": "our DFT code", "energy_above_hull_meV_per_atom": 75, "magnetic_order": "antiferromagnetic"}, "notes_on_the_results": {"notes": ["Within 1.5 eV of the Fermi level the density of states, per eV and atom and averaged over about 0.1 eV, is highest (1.42) at −1.40 eV. Within 1.5 eV of the Fermi level it is lowest (0.39) at +0.10 eV.", "The remaining notes are on the crystal's structure and ground state.", "The crystal's relaxation began in space group Immm with 11 atoms in the primitive cell, and didn't keep that symmetry.", "Another structure of this formula, one from Alexandria in space group I-43m, lies 35 meV per atom below the crystal."]}, "run_times": {"this_property": ["Our DFT code, r²SCAN single point with density of states (22 atoms, 405 k-points, 2,048-point k-mesh for the density of states, spin-polarised): 5.2 min on 16 vCPUs (AMD EPYC)."]}}